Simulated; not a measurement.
{"formula": "La8Co3Ag2", "space_group": "P2/m", "property": "plasma frequency and Fermi velocity", "method": {"name": "r²SCAN", "program": "The DFT code and BoltzTraP2 26.3.1", "known_error": "In our tests on 28 metals, its plasma frequencies missed the measured ones by 13% in the median and were mostly too high, most of all in the magnets Fe and FeSn, at 1.7 and 2.6 times the measured."}, "notes": ["BoltzTraP2 interpolated the bands from 1071 irreducible k-points. The sums over the Fermi surface are at 300 K, without spin–orbit coupling. The plasma frequency is Drude's, unscreened. All electrons are taken to have one mean free path λ, which isn't calculated. Correlations that make electrons heavier are left out.", "The remaining notes are on the crystal's structure and ground state.", "r²SCAN puts the magnetic metals Cr, Fe and Co too low in energy beside many of their compounds, so one that has been made can seem unstable, most of all where that element is among its competing phases."], "structure": {"cell": {"a": 8.263, "b": 4.936, "c": 9.806, "beta": 103.17}, "sites": [["La", "2m", 0.174, 0, 0.4104], ["La", "2m", 0.307, 0, 0.0965], ["La", "2n", 0.02, 0.5, 0.8275], ["La", "2n", 0.42, 0.5, 0.6534], ["Co", "1a", 0, 0, 0], ["Co", "2n", 0.2979, 0.5, 0.3132], ["Ag", "2m", 0.2259, 0, 0.7574]], "relaxed_in": "r²SCAN", "starting_structure": "a calculated one from the Alexandria database"}, "values": {"plasma_frequency_eV": 1.94, "rms_fermi_velocity_1e5_m_per_s": 2.22, "resistivity_times_mean_free_path_1e-16_ohm_m2": 31.4, "lowest_plasma_frequency_eV": 1.61, "highest_plasma_frequency_eV": 2.35, "resistivity_times_mean_free_path_along_best_axis_1e-16_ohm_m2": 22.3, "resistivity_times_mean_free_path_along_worst_axis_1e-16_ohm_m2": 44.6}, "ground_state": {"method": "r²SCAN", "program": "dft", "energy_above_hull_meV_per_atom": 94, "magnetic_order": "none"}, "notes_on_the_results": {"notes": ["The plasma frequency is 2.35 eV along b, 1.79 at 3° from the normal to the bc plane and 1.61 at 3° from c, with a root mean square of 1.94. On their own k-mesh, these sums have 0.87 states per eV and atom at the Fermi level.", "The resistivity times λ is 22.3 × 10⁻¹⁶ Ω m² along b, 35.5 at 6° from the normal to the bc plane and 44.6 at 6° from c, with a harmonic mean of 31.4."]}, "run_times": {"this_property": ["r²SCAN single point with band energies, 7 runs (13 atoms, 120 k-points): from 41 s (bands at 63 k-points) to 2.6 min (bands at 1,071 k-points) on 16 vCPUs (Intel Xeon), summing to 9.0 min.", "BoltzTraP2, band interpolation and Boltzmann transport, 4 runs (13 atoms, 9 bands): from 3 s (406 irreducible k-points) to 7 s (1,071 irreducible k-points) on 4 vCPUs (AMD EPYC), summing to 18 s.", "Together these used 2.4 vCPU-hours."]}}